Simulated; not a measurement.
{"formula": "Na2Tl2B10O17", "space_group": "C2/c", "property": "elastic stiffness", "method": {"name": "r²SCAN, from the stresses under strains of about 1% with the atoms relaxed, at 0 K", "program": "dft", "known_error": "In our tests of r²SCAN on semiconductors and insulators without moments, the bulk modulus was typically 6% from the measured one (167 crystals), and the shear modulus 4%, mostly too high (57)."}, "notes": ["The constants are the independent ones, in Voigt's notation, with x along a and y in the plane of a and b.", "The first three moduli are a polycrystal's, as Hill's means of Reuss's and Voigt's bounds, and they give the sound speeds and the Debye temperature. The hydrostatic bulk modulus is a single crystal's, in the limit of zero pressure. The minimum conductivity is Cahill's estimate of what vibrations alone would carry in the same solid fully disordered, at high temperature, and isn't the crystal's.", "An elastically stable crystal can still have unstable vibrations.", "The values leave out spin–orbit coupling.", "The remaining notes are on the crystal's structure and ground state.", "The gap in r²SCAN is typically 20 to 30% too narrow, by our tests.", "With spin–orbit coupling a gap in r²SCAN is usually too narrow, so it needn't be nearer the real one than the gap without."], "caution": "Some of these results are doubtful; see the notes after them.", "structure": {"cell": {"a": 21.852, "b": 6.469, "c": 10.936, "beta": 105.78}, "sites": [["Na", "8f", 0.2335, 0.0451, 0.1851], ["Tl", "8f", 0.0711, 0.1885, 0.0779], ["B", "8f", 0.0553, 0.3146, 0.7365], ["B", "8f", 0.1443, 0.3308, 0.6389], ["B", "8f", 0.1547, 0.1322, 0.8449], ["B", "8f", 0.1648, 0.2313, 0.4315], ["B", "8f", 0.1832, 0.4175, 0.0044], ["O", "4e", 0, 0.5991, 0.25], ["O", "8f", 0.0795, 0.3866, 0.6427], ["O", "8f", 0.0851, 0.1656, 0.8198], ["O", "8f", 0.1404, 0.1891, 0.5302], ["O", "8f", 0.1688, 0.0906, 0.3421], ["O", "8f", 0.1753, 0.4709, 0.1197], ["O", "8f", 0.1808, 0.2314, 0.7526], ["O", "8f", 0.1834, 0.213, 0.9758], ["O", "8f", 0.1872, 0.43, 0.4177]], "relaxed_in": "r²SCAN", "starting_structure": "a measured one from the Crystallography Open Database"}, "values": {"bulk_modulus_GPa": 24.5, "shear_modulus_GPa": 21.9, "young_modulus_GPa": 50.6, "poisson_ratio": 0.16, "elastically_stable": true, "elastic_constants_GPa": {"C11": 61.2, "C12": -7.8, "C13": 24.6, "C22": 94.4, "C23": 4.9, "C33": 74.2, "C44": 42.1, "C55": 24.6, "C66": 10.4, "C15": -19.9, "C25": 3.7, "C35": -28.7, "C46": -11.7}, "density_g_per_cm3": 3.73, "hydrostatic_bulk_modulus_GPa": 18.6, "bulk_modulus_bounds_GPa": [18.6, 30.4], "shear_modulus_bounds_GPa": [14.5, 29.3], "universal_anisotropy_index": 5.7, "bulk_over_shear_modulus": 1.12, "young_moduli_along_x_y_z_GPa": [44.8, 91.2, 39.7], "linear_compressibilities_along_x_y_z_per_TPa": [22.5, 9.69, 21.6], "longitudinal_sound_speed_km_per_s": 3.79, "transverse_sound_speed_km_per_s": 2.42, "mean_sound_speed_km_per_s": 2.66, "debye_temperature_K": 346, "minimum_lattice_thermal_conductivity_W_per_m_K": 0.92}, "ground_state": {"method": "r²SCAN", "program": "dft", "energy_above_hull_meV_per_atom": 0, "magnetic_order": "none"}, "notes_on_the_results": {"notes": ["The crystal is so anisotropic that its polycrystal's moduli are only a rough guide.", "The remaining notes are on the crystal's structure and ground state.", "The ground state's band edges weren't searched for again with spin–orbit coupling, so its gap with that may be too wide."]}, "run_times": {"this_property": ["r²SCAN relaxation in a fixed cell for the elastic constants, 9 runs (62 atoms, 36 k-points): from 10 s (1 step) to 2.8 min (8 steps) on 16 vCPUs, summing to 13 min."]}}